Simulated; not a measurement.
{"formula": "Ba4ZrN4", "space_group": "P-1", "property": "orbital make-up of the electronic states", "method": {"name": "r²SCAN, with Löwdin's projections of the states", "program": "our DFT code", "known_error": "In our tests on 61 crystals, our DFT code and VASP agreed within 0.05 eV on a centre and 1 point on a share nine times in ten, but another choice of orbitals often changes a share by 10 to 60% of itself, and typically moves a centre by 0.1 eV, or by 0.3 for an early metal's d and 0.7 for a metal's p."}, "notes": ["Our DFT code projects the states on free atoms' orbitals, made orthogonal by Löwdin's method, and our own script averages over energy, so counts and shares are approximate.", "A shell's centre is the mean energy of the middle 80% of its filled states, over all its element's atoms, and its marks are the means around their 10% and 90% points. Its count includes its share of the bonds, so a formally empty shell has one too.", "What a shell has below the lowest energy that is counted, as in the 2s bands of N, O and F, is left out, so its count can be short.", "Energies are from the valence-band top, and states are counted down to −12 eV, or −17 for Ba 5p. A shell may have gaps between its marks, so its centre is a mean and needn't be a level. Weight in a distant band can pull a mark far out, and the centre too.", "The shares of the highest filled and the lowest empty state are means over any states that are degenerate with them. Those within 0.3 eV can differ, since a flatter band nearby can outweigh that state.", "The rest of the states lies in shells that aren't named, such as most elements' outer s, or in no orbital, as between the atoms. Most metals' empty p shells aren't projected on, so their neighbours' counts and shares take in part of that weight.", "The empty d shell of Ba is projected on for the shares, and not for the counts.", "The d shell of Ba is wide enough to take in part of the neighbours' states, so its weight in the filled states can be too high.", "These states are calculated without spin–orbit coupling, which would split Ba 5p.", "The remaining notes are on the crystal's structure and ground state.", "The gap in r²SCAN is typically 20 to 30% too narrow, by our tests."], "structure": {"cell": {"a": 6.857, "b": 6.87, "c": 9.99, "alpha": 71.71, "beta": 78.7, "gamma": 65.79}, "sites": [["Ba", "2i", 0.2152, 0.4766, 0.118], ["Ba", "2i", 0.2367, 0.9204, 0.3378], ["Ba", "2i", 0.2453, 0.2618, 0.5351], ["Ba", "2i", 0.2824, 0.008, 0.9368], ["Zr", "2i", 0.2801, 0.6578, 0.7419], ["N", "2i", 0.0366, 0.8265, 0.8725], ["N", "2i", 0.1114, 0.6786, 0.5785], ["N", "2i", 0.4486, 0.3462, 0.8746], ["N", "2i", 0.487, 0.832, 0.6858]], "relaxed_in": "r²SCAN", "starting_structure": "a calculated one from the Materials Project"}, "values": {"filled_shells": {"Ba 5p": {"electrons_per_atom": 5.9, "centre_eV": -12.65, "lower_mark_eV": -14.0, "upper_mark_eV": -11.2}, "Zr 4d": {"electrons_per_atom": 2.6, "centre_eV": -1.81, "lower_mark_eV": -6.9, "upper_mark_eV": -1.2}, "N 2p": {"electrons_per_atom": 4.5, "centre_eV": -1.22, "lower_mark_eV": -2.0, "upper_mark_eV": -0.4}}, "shares_within_0.3_eV_of_the_valence_band_top_percent": {"N 2p": 82, "Ba 5d": 10, "Zr 4d": 1, "the rest": 7}, "shares_within_0.3_eV_of_the_conduction_band_bottom_percent": {"Ba 5d": 70, "N 2p": 7, "Zr 4d": 6, "the rest": 17}, "shares_of_the_highest_filled_state_percent": {"N 2p": 88, "Ba 5d": 5, "Zr 4d": 1, "the rest": 6}, "shares_of_the_lowest_empty_state_percent": {"Ba 5d": 76, "Zr 4d": 7, "N 2p": 7, "the rest": 10}}, "ground_state": {"method": "r²SCAN", "program": "our DFT code", "energy_above_hull_meV_per_atom": 20, "magnetic_order": "none"}, "notes_on_the_results": {"notes": ["The highest energy at which Ba 5p holds most of the states is −11.67 eV, with no empty range between that and the next filled states."]}, "run_times": {"this_property": ["Our DFT code, r²SCAN single point with density of states, 2 runs (18 atoms, 48 k-points, 486-point k-mesh for the density of states): 76 to 84 s each on 16 vCPUs (AMD EPYC).", "Of these, the runs added for the analysis of the shells (methods run: r²SCAN) used 20 vCPU-minutes.", "Of these, the runs added for the analysis of the band edges (methods run: r²SCAN) used 22 vCPU-minutes.", "A calculation may also rest on runs that weren't added for it."]}}